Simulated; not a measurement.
{"formula": "BaGa2Sn6", "space_group": "P4/mmm", "property": "relaxed structure and formation energy", "method": {"name": "r²SCAN", "program": "dft", "known_error": "On alloys and other crystals with few anions or none in our tests, it missed measured formation enthalpies by 0.05 eV per atom and volumes by 1.5% on average. Its competing phases and elements may have used any of our builds. Put on one zero, their energies agreed within 0.13 meV per atom in nine of ten, but about one magnetic run in fifty ended in another state."}, "notes": ["A learned potential took the relaxation's first steps, and DFT finished it. No distortion of lower symmetry was looked for, except any that an order of spins or orbitals brings, so the crystal may be unstable against one.", "The values with spin–orbit coupling rest on a further run, with no atom moved. All the others leave it out.", "The hull is built from a list of measured and predicted phases of these elements, in the same method. Most of those were relaxed by a learned potential and then loosely by DFT, which in a few left the potential's cell as it was.", "The states at the Fermi level are averaged over about 0.1 eV.", "A label such as Sn1 counts that element's sites, in the structure's order.", "The formation energy is relative to bcc Ba, α-Ga and grey Sn.", "Our list of phases has no other structure of this formula, so none was compared.", "r²SCAN puts grey tin, the reference for Sn, about 0.1 eV per atom too far below white tin, the metal (against the real difference in Mehl et al., arXiv:2010.07168). So a metal's formation energy can be about 0.1 eV too high for each Sn atom, as our fit to measured intermetallics also finds, with a wide scatter. That changes its energy above the hull only where elemental Sn is a competing phase."], "values": {"formation_energy_eV_per_atom": -0.094, "energy_above_hull_meV_per_atom": 164, "cohesive_energy_eV_per_atom": 3.12, "band_gap_eV": 0.0, "states_at_fermi_level_per_eV_per_atom": 0.45, "unenhanced_sommerfeld_coefficient_mJ_per_K2_per_mol_of_atoms": 1.07, "density_g_per_cm3": 6.71, "volume_Å3_per_atom": 27.2, "magnetic_order": "none", "formation_energy_with_spin_orbit_eV_per_atom": -0.09, "band_gap_with_spin_orbit_eV": 0.0, "states_at_fermi_level_with_spin_orbit_per_eV_per_atom": 0.46, "dimensions_of_bonding": 3, "is_polar": false, "nearest_neighbours_Å": {"Ga–Ga": 2.55, "Ga–Sn": 2.91, "Sn–Sn": 3.36, "Ba–Ga": 3.65}, "neighbours": {"Ba": "8 Ga at 3.65 Å and 8 Sn at 3.77 Å", "Ga": "1 Ga at 2.55 Å, 4 Sn at 2.91 Å and 4 Ba at 3.65 Å", "Sn1": "12 Sn (8 at 3.36 and 4 at 3.42 Å) [cuboctahedron]", "Sn2": "12 Sn (8 at 3.36 and 4 at 3.42 Å) [cuboctahedron]", "Sn3": "2 Ga at 2.91 Å (113° apart), 8 Sn (4 at 3.36 and 4 at 3.42 Å) and 2 Ba at 3.77 Å [cuboctahedron]"}, "lowest_mixture_of_other_formulas": [{"formula": "Sn", "share_of_atoms": 0.556}, {"formula": "BaGa4", "space_group": "I4/mmm", "share_of_atoms": 0.278, "formation_energy_eV_per_atom": -0.509, "structure_is_from": "the Materials Project"}, {"formula": "BaSn2", "space_group": "P-3m1", "share_of_atoms": 0.167, "formation_energy_eV_per_atom": -0.696, "structure_is_from": "the Materials Project"}], "energy_above_that_mixture_meV_per_atom": 164}, "structure": {"cell": {"a": 4.843, "c": 10.434}, "sites": [["Ba", "1a", 0, 0, 0], ["Ga", "2h", 0.5, 0.5, 0.1222], ["Sn", "1b", 0, 0, 0.5], ["Sn", "1d", 0.5, 0.5, 0.5], ["Sn", "4i", 0, 0.5, 0.2773]], "relaxed_in": "r²SCAN", "before_relaxation": {"source": "a calculated one from the Alexandria database", "space_group": "P4/mmm", "cell": {"a": 4.879, "c": 10.513}, "sites": [["Ba", "1a", 0, 0, 0], ["Ga", "2h", 0.5, 0.5, 0.1219], ["Sn", "1b", 0, 0, 0.5], ["Sn", "1d", 0.5, 0.5, 0.5], ["Sn", "4i", 0, 0.5, 0.2804]]}}, "notes_on_the_results": {"notes": ["No moments survive from a start with parallel spins."]}, "run_times": {"relaxation_and_ground_state": ["The learned potential PET-MAD, first guess at the structure, which DFT may not use (9 atoms): 10 s on 4 vCPUs (AMD EPYC).", "r²SCAN single point, 3 runs (9 atoms): from 6 s (128 k-points, light settings) to 10 s (128 k-points, spin-polarised, light settings) on 4 vCPUs (AMD EPYC), summing to 24 s.", "r²SCAN relaxation, 2 runs (9 atoms): 10 s (384 k-points, 4 steps) and 11 s (192 k-points, 7 steps) on 16 vCPUs (AMD EPYC).", "r²SCAN single point with band energies (9 atoms, 192 k-points, bands at 121 k-points): 11 s on 16 vCPUs (AMD EPYC).", "r²SCAN single point with density of states (9 atoms, 72 k-points, 576-point k-mesh for the density of states): 16 s on 4 vCPUs (AMD EPYC).", "r²SCAN+SOC single point with density of states (9 atoms, 72 k-points, 576-point k-mesh for the density of states): 15 s on 16 vCPUs (AMD EPYC).", "Together these used 16 vCPU-minutes."]}}